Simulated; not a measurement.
{"formula": "BiTeSe", "space_group": "C2/m", "property": "effective masses", "method": {"name": "r²SCAN+rVV10 without spin–orbit coupling or phonons, as the bare bands' conductivity masses, averaged over each edge's carriers at 300 K", "program": "The DFT code and BoltzTraP2 26.3.1"}, "notes": ["A carrier's mass is the harmonic mean over directions.", "The distance to the next band is the least at one k-point, among the states within 0.1 eV of the edge.", "Spin–orbit coupling on its heavy atoms can change the masses markedly.", "Coordinates of k are in the reciprocal axes of the conventional cell.", "The remaining notes are on the crystal's structure and ground state.", "The ground state's two gaps alone don't show whether spin–orbit coupling has inverted the bands.", "Without spin–orbit coupling, the gap in r²SCAN+rVV10 of a compound of Pb, Bi or Po can be far wider than the real one, as it is in PbTe and Bi₂Te₃.", "With spin–orbit coupling a gap in r²SCAN+rVV10 is usually too narrow, unless the bands are inverted, so it needn't be nearer the real one than the gap without."], "caution": "Some of these results are doubtful; see the notes after them.", "structure": {"cell": {"a": 15.95, "b": 4.333, "c": 5.95, "beta": 106.44}, "sites": [["Bi", "4i", 0.1621, 0, 0.2492], ["Te", "4i", 0.4809, 0, 0.7525], ["Se", "4i", 0.2086, 0, 0.7227]], "relaxed_in": "r²SCAN+rVV10", "starting_structure": "a calculated one from the Alexandria database"}, "values": {"electron_mass_mₑ": 0.14, "electron_masses_by_direction_mₑ": {"along c": 0.049, "along b": 3.0, "normal to the bc plane": 9.4}, "electron_density_of_states_mass_mₑ": 1.2, "effective_density_of_conduction_states_at_300_K_per_cm3": 3.4e+19, "conduction_bottom_at": "zone-boundary point k = (0, 0, 0.5)", "distance_to_the_next_conduction_band_eV": 0.45, "hole_mass_mₑ": 0.18, "hole_masses_by_direction_mₑ": {"at 8° from c": 0.085, "along b": 0.43, "at 8° from the normal to the bc plane": 0.45}, "hole_density_of_states_mass_mₑ": 0.47, "effective_density_of_valence_states_at_300_K_per_cm3": 8e+18, "valence_top_at": "near k = (0, 0.29, 0.5)", "distance_to_the_next_valence_band_eV": 0.35}, "ground_state": {"method": "r²SCAN+rVV10", "program": "dft", "energy_above_hull_meV_per_atom": 52, "magnetic_order": "none"}, "notes_on_the_results": {"notes": ["Spin–orbit coupling may invert these bands, which would make these masses false."], "on_the_method": {"known_error": "Spin–orbit coupling takes much of this crystal's gap, so these masses can be far off, which our tests don't cover."}}, "run_times": {"this_property": ["r²SCAN+rVV10 single point with band energies (6 atoms, 120 k-points, bands at 80 k-points): 16 s on 4 vCPUs (AMD EPYC).", "r²SCAN+rVV10 single point with band energies, 4 runs (6 atoms, 120 k-points): from 8 s (bands at 320 k-points) to 11 s (bands at 270 k-points) on 16 vCPUs (AMD EPYC), summing to 38 s.", "BoltzTraP2, band interpolation and Boltzmann transport (6 atoms, 4 bands, 582 irreducible k-points): 8 s on 4 vCPUs (AMD EPYC).", "Together these used 12 vCPU-minutes."]}}